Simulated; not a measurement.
{"property": "hyperfine couplings of a paramagnetic defect, as ESR and ENDOR would see them", "host": "zinc-blende InP", "formula": "InP", "defect": "Ag on a site of In", "symbol": "Ag_In", "charge": -1, "spin_S": "1/2", "method": "Every coupling is calculated by DFT, and not measured, in the plane-wave PAW program VASP 6.6.1 (a patched build), with the tensors as in Szász, Hornos, Marsman and Gali (Phys. Rev. B 88, 075202). Each is under its method's name: the screened hybrid HSE06; DD-PBE0, an unscreened hybrid with a share of 1/ε∞ = 0.103 of exact exchange (with ε∞ from r²SCAN in our DFT code); the meta-GGA r²SCAN; or the GGA PBEsol. With less exact exchange a trapped carrier tends to spread further. The cell has 216 sites, on r²SCAN's lattice from our DFT code, with one mean-value k-point, a cutoff of 400 eV and the PAW files Ag_sv_GW, In and P_GW. The starting structure and the spin came from an earlier search over sites, shapes and spins, in r²SCAN and HSE06 in our DFT code. HSE06 relaxed it at that spin, aiming at forces under 0.05 eV/Å. Each method was then made self-consistent at that one structure and spin, from HSE06's orbitals. To show the one k-point's error, which is probably smaller in the hybrids, PBEsol was also run on a 2×2×2 Monkhorst–Pack mesh. The contact term includes VASP's perturbative term for the core's polarisation at Ag, which VASP finds with a GGA's potential in every method. It leaves out the frozen core's polarisation at In and P. No quadrupole coupling is given for In, as the field gradient there depends too much on the PAW file or on spin–orbit coupling. The calculation is scalar-relativistic, with no spin–orbit coupling, and so has no g shift and no orbital term. It has no vibrations either. Nuclear spins, moments and abundances are from EasySpin's table, after Stone (IAEA INDC(NDS)-0658 and 0650).", "lab_check": "For transition-metal guests' own nuclei, the method missed its check against 28 measured couplings: HSE06's median error in a coupling's size was 39%, with 8 within 30%. DD-PBE0's was 39%, r²SCAN's 51% and PBEsol's 48%. Even the 16 d³ and d⁵ ions of V to Fe, which have little orbital moment, were all too small in size in HSE06, by 30 to 57%. The 5 d⁷ and d⁸ ions of Co, Ni and Cu, whose orbital term is left out, were all too large, by 15 to 216%. For nuclei other than transition-metal guests' own, the method passed its check against 73 measured couplings of 45 centres: HSE06's median error in a coupling's size was 7%, with 65 within 30%. DD-PBE0's was 7%, r²SCAN's 10% and PBEsol's 19%. HSE06's median error in 16 measured quadrupole couplings' sizes was 8%, and 58 of 71 centres had the point group of their source's model. Signs weren't checked, and many of the measured values were read from abstracts or from others' tables. Another 8 measured centres have no finished calculation.", "known_error": "In tests in HSE06 on a few centres, the largest coupling of the atom with the most spin changed by up to 7% in a cell twice as large (5 centres, in SiC, AlN, Si₃N₄ and HfO₂), by up to 3% with a higher cutoff and finer grids (9 centres), and by under 1% when relaxed further (10). In the first two of those tests, weaker couplings changed by up to 11% and 6%. All of those were at the Γ point. For five more centres in smaller cells of InGaZnO₄, In₂O₃ and ZnO, three of them at a mean-value point, the higher cutoff and finer grids changed none by over 4%. In narrower gaps the spin reaches further, and the errors are larger: for Se⁺ in Si, in PBEsol, 512 sites on a mesh changed the nearest Si's coupling by about 20%, and a weaker one by over a factor of two. Each PAW file was tested on a few small radicals or free ions, against all-electron X2C in PySCF in the same functional, with the coupling's operator by our own code. Each isotope below has VASP's error in a for the worst test with s-like spin, and for the worst with pure p or d spin, whose a comes from polarisation alone, where there was such a test. Those errors are percentages of the all-electron HSE06 value, and a positive one lies on the side away from zero. With p or d spin, much of r²SCAN's and PBEsol's difference from HSE06 in a is this error in the core's treatment, so b and the atoms' spins compare the functionals more fairly. The field gradients weren't tested in that way. Quadrupole couplings of B, Zn, Ga, Ge and In may be somewhat off. Searching 47 defects again, with three times the random moves, found a state that was over 0.1 eV lower at 5 of their 154 stable charges (3%), all in oxides.", "definitions": "Couplings are for H = S·A·I, with the state's whole spin S, and include the sign of the isotope's magnetic moment. The isotropic part a is the contact term. The axial part b is half of the dipolar principal value of largest size, so an axial tensor has a + 2b along its axis and a − b across it. At g = 2, 28.0 MHz splits a line by 1 mT. Vzz is the electric field gradient's principal value of largest size, and η is |Vxx − Vyy|/|Vzz|. In the methods other than HSE06, b and Vzz are from the principal values whose axes lie nearest to HSE06's. An atom's spin is the net spin, in electrons, of all the space that is nearer to it than to any other atom, so a vacancy's is shared among its neighbours. The parts by angular momentum are those within its PAW sphere, which misses much of a diffuse orbital and can take in some of a neighbour's. Places are in Å from the defect's middle. They and the axes are in the Cartesian frame of the primitive cell below. A small v is a vacancy.", "notes": ["In PBEsol on the mesh a level is partly filled, or a filled one lies above an empty one, so there the state isn't a gapped ground state at this spin.", "In PBEsol the largest coupling of the atom with the most spin differs between the one k-point and the mesh by 21% of the larger, so the other methods' values may be rough too.", "Spin lies in the d shell of Ag. Except in high-spin d⁵ and octahedral d³, the missing orbital term can change its couplings by up to a factor of three, or even their sign."], "structure_in_HSE06": {"in_words": "One Ag lies on a 4-fold site of In, with 4 P at 2.48 to 2.53 Å.", "atoms_as_element_x_y_z_spin": ["Ag 0.00 0.00 0.00 0.15", "P 1.36 -1.52 -1.41 0.11", "P 1.37 1.42 1.51 0.04", "P -1.48 1.42 -1.42 0.04", "P -1.44 -1.48 1.46 0.35"]}, "spin_on_all_atoms_by_element": {"HSE06": {"Ag": 0.15, "In": 0.06, "P": 0.79}, "DD-PBE0": {"Ag": 0.14, "In": 0.07, "P": 0.79}, "r²SCAN": {"Ag": 0.14, "In": 0.06, "P": 0.8}, "PBEsol": {"Ag": 0.12, "In": 0.09, "P": 0.79}, "PBEsol on the mesh": {"Ag": 0.12, "In": 0.09, "P": 0.79}}, "isotopes": {"¹⁰⁷Ag": {"I": "1/2", "γ/2π_MHz/T": -1.731, "natural_abundance_percent": 51.839, "tests_on_radicals": {"with pure d spin": {"all_electron_a_in_HSE06_MHz": 108, "VASP's_error_percent": {"HSE06": 2}}, "with s-like spin": {"all_electron_a_in_HSE06_MHz": -1759, "VASP's_error_percent": {"HSE06": 1, "r²SCAN": 1, "PBEsol": 0}}, "VASP's_error_in_b_in_HSE06_percent": 1}}, "³¹P": {"I": "1/2", "γ/2π_MHz/T": 17.251, "natural_abundance_percent": 100.0, "tests_on_radicals": {"with s-like spin": {"all_electron_a_in_HSE06_MHz": 1159, "VASP's_error_percent": {"HSE06": 2, "r²SCAN": -4, "PBEsol": 3}}, "with pure p spin": {"all_electron_a_in_HSE06_MHz": 131, "VASP's_error_percent": {"HSE06": 14, "r²SCAN": -21, "PBEsol": 31}}, "VASP's_error_in_b_in_HSE06_percent": -1}}, "¹¹⁵In": {"I": "9/2", "γ/2π_MHz/T": 9.386, "Q_barn": 0.77, "natural_abundance_percent": 95.71, "tests_on_radicals": {"with s-like spin": {"all_electron_a_in_HSE06_MHz": 3007, "VASP's_error_percent": {"HSE06": -1, "r²SCAN": 1, "PBEsol": 4}}, "with pure p spin": {"all_electron_a_in_HSE06_MHz": -489, "VASP's_error_percent": {"HSE06": 8, "r²SCAN": 53, "PBEsol": 2}}, "VASP's_error_in_b_in_HSE06_percent": 2}}}, "about_the_shells": "No symmetry was imposed on the runs. The approximate point group has those of the crystal's operations that keep the nearby atoms within 0.07 Å (0.2 Å in a flexible network, if its bonds match), and the main spins and their couplings within 15%, in HSE06 or on a mesh if one was run. Spins and tensors are averaged over it, since the supercell and its k-point often have less symmetry than the defect. Where they split like nuclei by more than that, the group found is too low. A shell is the nuclei of one element that lie about as far from the defect's middle and whose principal values match within about 5% of the largest, by symmetry or by chance. Its values are their mean, and its place, neighbours and axis are those of one of them. Only the defect's own atoms, those with the most spin and the most strongly coupled are given, and none that lies nearly as close to the defect's image in the next cell. The values are for one frozen structure, whose spin can be gathered on fewer atoms than ESR finds. A real centre that hops or tunnels between like distortions shows their average, and one on another of the host's sites may differ.", "approximate_point_group": "Cs", "shells": [{"nucleus": "¹⁰⁷Ag", "count": 1, "role": "the defect's own", "place_Å": "0.00 0.00 0.00", "from_the_nearest_atom_with_the_most_spin_Å": 2.53, "neighbours": "4 P at 2.48 to 2.53 Å", "spin_on_each_atom": {"HSE06": 0.149, "DD-PBE0": 0.141, "r²SCAN": 0.142, "PBEsol": 0.122, "PBEsol on the mesh": 0.123}, "spin_in_its_sphere_in_HSE06": {"s": -0.003, "p": 0.01, "d": 0.108}, "isotropic_a_MHz": {"HSE06": 39.9, "DD-PBE0": 27.1, "r²SCAN": 28.6, "PBEsol": 12.7, "PBEsol on the mesh": 13.3}, "core's_part_of_a_in_HSE06_MHz": 4.77, "axial_b_MHz": {"HSE06": -12.6, "DD-PBE0": -10.7, "r²SCAN": -10.5, "PBEsol": -8.49, "PBEsol on the mesh": -5.6}, "principal_values_in_HSE06_MHz": [56.8, 48.2, 14.6], "axis_of_b_in_HSE06": "-0.61 -0.50 0.61"}, {"nucleus": "³¹P", "count": 1, "role": "the one with the most spin in HSE06", "place_Å": "-1.44 -1.48 1.46", "neighbours": "1 Ag at 2.53 Å and 3 In at 2.54 to 2.56 Å", "spin_on_each_atom": {"HSE06": 0.345, "DD-PBE0": 0.288, "r²SCAN": 0.287, "PBEsol": 0.224, "PBEsol on the mesh": 0.186}, "spin_in_its_sphere_in_HSE06": {"s": 0.015, "p": 0.186, "d": -0.001}, "isotropic_a_MHz": {"HSE06": 248, "DD-PBE0": 195, "r²SCAN": 244, "PBEsol": 167, "PBEsol on the mesh": 134}, "axial_b_MHz": {"HSE06": 118, "DD-PBE0": 97.8, "r²SCAN": 94.9, "PBEsol": 74.7}, "principal_values_in_HSE06_MHz": [484, 131, 129], "axis_of_b_in_HSE06": "-0.60 -0.52 0.60"}, {"nucleus": "³¹P", "count": 1, "place_Å": "1.36 -1.52 -1.41", "from_the_nearest_atom_with_the_most_spin_Å": 4.02, "neighbours": "1 Ag at 2.48 Å and 3 In at 2.52 to 2.55 Å", "spin_on_each_atom": {"HSE06": 0.107, "DD-PBE0": 0.104, "r²SCAN": 0.105, "PBEsol": 0.09, "PBEsol on the mesh": 0.089}, "spin_in_its_sphere_in_HSE06": {"s": 0.005, "p": 0.057, "d": 0.001}, "isotropic_a_MHz": {"HSE06": 80.4, "DD-PBE0": 68.1, "r²SCAN": 87.1, "PBEsol": 60.8, "PBEsol on the mesh": 58.8}, "axial_b_MHz": {"HSE06": 36.6, "DD-PBE0": 35.3, "r²SCAN": 34.3, "PBEsol": 29.9, "PBEsol on the mesh": 25.0}, "principal_values_in_HSE06_MHz": [154, 44.7, 42.8], "axis_of_b_in_HSE06": "-0.70 0.18 0.70"}, {"nucleus": "¹¹⁵In", "count": 2, "place_Å": "-2.95 -2.94 -0.01", "from_the_nearest_atom_with_the_most_spin_Å": 2.56, "neighbours": "4 P at 2.56 to 2.58 Å", "spin_on_each_atom": {"HSE06": 0.004, "DD-PBE0": 0.004, "r²SCAN": 0.002, "PBEsol": 0.005, "PBEsol on the mesh": 0.005}, "spin_in_its_sphere_in_HSE06": {"s": -0.003, "p": -0.002, "d": 0.006}, "isotropic_a_MHz": {"HSE06": -63.5, "DD-PBE0": -48.1, "r²SCAN": -52.0, "PBEsol": -30.6, "PBEsol on the mesh": -23.8}, "axial_b_MHz": {"HSE06": 1.89, "DD-PBE0": 1.67, "r²SCAN": 0.83, "PBEsol": 1.53, "PBEsol on the mesh": 1.8}, "principal_values_in_HSE06_MHz": [-66.7, -64.1, -59.7], "axis_of_b_in_HSE06": "0.56 0.57 0.60"}, {"nucleus": "¹¹⁵In", "count": 1, "place_Å": "-2.93 0.00 2.92", "from_the_nearest_atom_with_the_most_spin_Å": 2.56, "neighbours": "4 P at 2.56 to 2.58 Å", "spin_on_each_atom": {"HSE06": 0.009, "DD-PBE0": 0.009, "r²SCAN": 0.007, "PBEsol": 0.009, "PBEsol on the mesh": 0.008}, "spin_in_its_sphere_in_HSE06": {"s": -0.002, "p": 0.004, "d": 0.008}, "isotropic_a_MHz": {"HSE06": -55.2, "DD-PBE0": -37.9, "r²SCAN": -42.6, "PBEsol": -16.9, "PBEsol on the mesh": -11.8}, "axial_b_MHz": {"HSE06": 5.16, "DD-PBE0": 4.73, "r²SCAN": 3.71, "PBEsol": 4.02, "PBEsol on the mesh": 3.54}, "principal_values_in_HSE06_MHz": [-62.0, -58.6, -44.8], "axis_of_b_in_HSE06": "-0.55 0.63 0.55"}, {"nucleus": "³¹P", "count": 1, "place_Å": "-4.44 -1.48 4.42", "from_the_nearest_atom_with_the_most_spin_Å": 4.21, "neighbours": "4 In at 2.56 to 2.58 Å", "spin_on_each_atom": {"HSE06": 0.039, "DD-PBE0": 0.039, "r²SCAN": 0.04, "PBEsol": 0.038, "PBEsol on the mesh": 0.029}, "spin_in_its_sphere_in_HSE06": {"s": 0.002, "p": 0.023}, "isotropic_a_MHz": {"HSE06": 26.1, "DD-PBE0": 22.5, "r²SCAN": 33.0, "PBEsol": 23.7, "PBEsol on the mesh": 19.7}, "axial_b_MHz": {"HSE06": 15.0, "DD-PBE0": 14.9, "r²SCAN": 14.6, "PBEsol": 14.3, "PBEsol on the mesh": 10.5}, "principal_values_in_HSE06_MHz": [56.1, 11.4, 10.9], "axis_of_b_in_HSE06": "-0.66 -0.34 0.66"}, {"nucleus": "³¹P", "count": 2, "place_Å": "-1.50 -4.44 4.44", "from_the_nearest_atom_with_the_most_spin_Å": 4.2, "neighbours": "4 In at 2.56 to 2.57 Å", "spin_on_each_atom": {"HSE06": 0.03, "DD-PBE0": 0.03, "r²SCAN": 0.03, "PBEsol": 0.029, "PBEsol on the mesh": 0.024}, "spin_in_its_sphere_in_HSE06": {"s": 0.001, "p": 0.018}, "isotropic_a_MHz": {"HSE06": 19.0, "DD-PBE0": 15.8, "r²SCAN": 23.5, "PBEsol": 16.5, "PBEsol on the mesh": 13.8}, "axial_b_MHz": {"HSE06": 11.5, "DD-PBE0": 11.2, "r²SCAN": 11.0, "PBEsol": 10.7, "PBEsol on the mesh": 8.61}, "principal_values_in_HSE06_MHz": [42.0, 7.64, 7.43], "axis_of_b_in_HSE06": "-0.39 -0.63 0.67"}, {"nucleus": "³¹P", "count": 2, "place_Å": "-1.48 1.42 -1.42", "from_the_nearest_atom_with_the_most_spin_Å": 4.09, "neighbours": "1 Ag at 2.50 Å and 3 In at 2.52 to 2.53 Å", "spin_on_each_atom": {"HSE06": 0.042, "DD-PBE0": 0.043, "r²SCAN": 0.044, "PBEsol": 0.042, "PBEsol on the mesh": 0.06}, "spin_in_its_sphere_in_HSE06": {"s": 0.001, "p": 0.023, "d": 0.001}, "isotropic_a_MHz": {"HSE06": 14.4, "DD-PBE0": 12.7, "r²SCAN": 23.6, "PBEsol": 15.2, "PBEsol on the mesh": 30.8}, "axial_b_MHz": {"HSE06": 13.2, "DD-PBE0": 12.5, "r²SCAN": 12.3, "PBEsol": 11.2, "PBEsol on the mesh": 11.9}, "principal_values_in_HSE06_MHz": [40.7, 2.83, -0.43], "axis_of_b_in_HSE06": "-0.10 -0.59 0.80"}], "agreement_between_methods": {"about": "Each is against HSE06. The overlap is 1 − Σ|s − s′|/Σ(|s| + |s′|) over all atoms, and is 1 where their spins are the same. The counts and the mean are over the shells above that have a principal value of 5 MHz or more in HSE06, and the mean is of the changes' sizes, in the principal value whose axis lies nearest to that of HSE06's largest.", "DD-PBE0": {"overlap_of_the_atoms'_spins": 0.93, "shells_with_the_same_sign_of_a": "8 of 8", "same_strongest_shell": true, "mean_change_in_the_largest_principal_value_percent": 17}, "r²SCAN": {"overlap_of_the_atoms'_spins": 0.93, "shells_with_the_same_sign_of_a": "8 of 8", "same_strongest_shell": true, "mean_change_in_the_largest_principal_value_percent": 15}, "PBEsol": {"overlap_of_the_atoms'_spins": 0.83, "shells_with_the_same_sign_of_a": "8 of 8", "same_strongest_shell": true, "mean_change_in_the_largest_principal_value_percent": 32}}, "host_crystal": {"space_group": "F-43m", "primitive_cell_Å": ["2.9534 -2.9534 0.0000", "-2.9534 0.0000 -2.9533", "2.9534 2.9534 0.0000"], "supercell_matrix": [[-3, -6, -3], [-3, 0, 3], [-3, 0, -3]], "nearest_image_Å": 17.7}, "run_times": ["a rough start in PBEsol or PBEsol+U, an HSE06 relaxation, and the couplings in HSE06 and then in the three other methods, and in PBEsol on a mesh, in VASP (216 atoms): 48,838 s on 32 vCPUs (AMD EPYC)."]}